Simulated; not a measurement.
{"material": "amorphous SiO₂/largely crystalline HfO₂ with an oxide layer of 50% B and 50% Ba, at 10.9×10¹⁴ cations/cm²", "family": "thinner and thicker dipole layers between amorphous silica and largely crystalline hafnia", "design": {"dopant": "B", "codopant": "Ba", "share": 50, "cations": 12}, "added_cations_1e14_per_cm2": {"B": 5.44, "Ba": 5.44}, "method": "Learned potentials made this structure. NEP89 quenched the two films, and PET-MAD relaxed them, and then, with every mass set to 25 u, melted the middle of the stack at 5000 K, held it at 3200 K for 4.5 ps, cooled it to 1400 K in 9 ps and then to 100 K, and relaxed it. r²SCAN at 500 eV (PAW, Γ point, dipole correction) then relaxed it for up to 12 steps, towards 0.12 eV/Å. Atoms tagged 0 stayed where the potentials put them, and those tagged 2 moved as one body. The undoped stacks' and crystalline oxides' values were calculated beforehand in the DFT code, with the same PAW files. A threshold shift is the vacuum step of a blank, which is the same stack with a layer of HfO₂, less this stack's. The blank's layer has as many cations as this one. What HSE06 adds to the blank is taken from a blank with eight. No cell was tested for whether bonds still join the silica to the hafnia.", "check_against_measurements": "At this dose the method failed its check. With La, Al and Y, mean shifts from the blank were 0.37 V off, where predicting no shift gives 0.29, though the three came out in the measured order. From the stack with no layer, which wasn't the check's zero, they were 0.20 V off. The measured values were interpolated or scaled from other doses, and the other elements and quantities are unchecked at this one. No measured shift was compared for B. No measured shift was compared for Ba.", "limits": "There is no silicon channel, gate metal or fixed charge, and the layer was put at the interface by hand. The potentials have no explicit long-range electrostatics. PET-MAD's energies favour large dipoles more than r²SCAN's do, so it probably exaggerates differences between layers. The slab's free faces can set its gap. The melt's height is fixed by an assumed volume for each oxide, which the added thickness mostly repeats.", "note": "This is one small glass. Its step scatters from glass to glass by 0.6 to 1.2 V, depending on the layer, so only the mean of many is a prediction. A state's shares are as the DFT code divides it among the atoms, and another division would give other shares.", "zero_of_the_shifts": "The blank only adds HfO₂ to HfO₂, which should shift nothing, yet its vacuum step lies 0.41 ± 0.05 V from that of the stack with no layer, for an unknown cause. So the zero of these shifts is unsure by about that much, and those from the blank were mostly more negative than the measured ones.", "threshold_shift_of_all_cells_V": {"mean": -1.171, "standard_error": 0.091, "cells": 126, "mean_from_the_stack_with_no_layer": -0.758}, "r2SCAN": {"vacuum_step_hafnia_less_silica_eV": -1.006, "slab_gap_eV": 3.88, "highest_filled_state_shares": {"O": 0.94, "Si": 0.0, "Hf": 0.01, "Ba": 0.04, "B": 0.01}, "lowest_empty_state_shares": {"O": 0.41, "Si": 0.0, "Hf": 0.59, "Ba": 0.0, "B": 0.0}, "threshold_shift_V": -0.042, "largest_force_left_eV_per_angstrom": 0.821, "dopants": {"B": {"effective_coordination_number": 2.91, "oxygen_bond_angstrom": 1.373, "share_of_its_oxygens_on_Si": 0.28, "share_of_its_oxygens_on_Hf": 0.39}, "Ba": {"effective_coordination_number": 5.83, "oxygen_bond_angstrom": 2.722, "share_of_its_oxygens_on_Si": 0.38, "share_of_its_oxygens_on_Hf": 0.38}}, "Si_O_Si_bridges": 45, "oxygens_on_one_Si": 7, "O_O_bonds": 0}, "structure_from_the_learned_potentials": {"cell_angstrom": [10.5, 10.5, 30.0], "elements": "O O Si O O Si O O O O Si Si O Si O O Si Si Si O Si O O O Si Si O O O O Si Si O O O O Si O O O O O Si O Si Si O Si O O O O Si O O O O O O O O Si O Si Si Si O O Si O O O O O Hf O O O O O O Hf Hf Hf Hf O Hf Hf O O O O O O O Hf O Hf O O O O O O Hf O Hf Hf O O Hf O Hf O O O O O Hf Hf Hf O O Hf O O O Hf O O O Hf Hf O O Hf O O O O Hf Hf O O O O Ba O O Ba O O B O O O O Ba B O B B O O O Ba O B B Ba Ba", "tags": "100111001101111001110010100101000110100000010100001100010110011111110101211221212111122111112222212112211222112221221111111122221112212212112222111111111111111111111111111", "positions_angstrom": [[8.882, 3.631, 9.446], [4.109, 6.675, 7.184], [1.584, 4.051, 7.707], [8.801, 7.465, 11.636], [5.996, 4.246, 10.877], [2.313, 5.066, 10.682], [2.352, 7.379, 5.431], [8.678, 5.124, 7.324], [2.535, 1.452, 9.721], [10.404, 1.963, 10.779], [1.629, 8.667, 6.151], [5.453, 5.569, 10.126], [0.755, 8.272, 12.269], [0.998, 8.874, 9.15], [3.571, 8.792, 12.279], [1.655, 8.47, 7.778], [7.398, 9.168, 8.24], [2.093, 9.095, 11.715], [7.349, 8.056, 11.0], [2.407, 6.669, 17.026], [3.836, 0.393, 6.009], [2.869, 3.189, 7.239], [3.479, 6.408, 14.518], [0.127, 3.354, 7.543], [2.539, 7.263, 15.435], [7.943, 5.652, 5.96], [7.91, 9.407, 5.14], [10.346, 7.877, 9.677], [6.96, 10.434, 7.32], [2.244, 8.678, 10.164], [5.672, 6.67, 7.604], [6.789, 10.482, 5.699], [5.194, 10.15, 5.459], [7.54, 2.045, 10.885], [1.587, 0.158, 11.762], [5.534, 3.272, 6.365], [10.42, 7.284, 11.186], [0.074, 8.82, 5.663], [6.182, 8.06, 8.3], [6.534, 6.389, 6.272], [7.602, 4.289, 5.088], [2.514, 9.981, 5.757], [3.943, 3.288, 6.01], [4.591, 10.339, 10.362], [9.007, 8.393, 5.866], [4.893, 9.694, 11.867], [3.984, 0.674, 7.614], [2.973, 6.073, 6.178], [8.116, 2.613, 6.991], [3.692, 1.853, 5.255], [0.481, 10.407, 9.302], [1.819, 4.379, 9.295], [9.042, 3.619, 7.839], [3.614, 4.779, 5.356], [7.008, 1.477, 5.055], [5.178, 2.284, 12.137], [8.846, 6.849, 5.313], [2.601, 4.152, 11.934], [3.841, 5.801, 10.355], [8.65, 8.45, 7.464], [5.913, 5.393, 8.572], [4.045, 0.984, 9.25], [9.124, 3.736, 12.192], [8.995, 2.838, 10.861], [1.121, 0.956, 10.389], [6.01, 2.618, 10.808], [6.397, 6.765, 10.722], [5.168, 2.151, 9.49], [7.038, 2.917, 5.825], [7.744, 9.158, 9.832], [1.665, 5.462, 6.929], [4.912, 0.2, 13.137], [0.454, 5.936, 24.939], [4.215, 2.164, 14.295], [2.574, 4.173, 20.803], [8.094, 7.677, 22.93], [5.374, 0.682, 23.125], [9.198, 4.272, 19.289], [8.139, 2.426, 24.884], [3.984, 9.462, 21.23], [0.449, 2.436, 24.944], [5.238, 9.469, 19.514], [2.632, 7.701, 20.818], [0.07, 5.952, 19.587], [5.153, 5.979, 19.425], [0.447, 9.439, 24.945], [6.846, 4.177, 24.512], [7.889, 7.64, 20.763], [9.259, 7.725, 19.351], [6.719, 9.33, 20.903], [5.595, 5.236, 17.379], [6.692, 5.927, 20.75], [8.094, 4.175, 22.926], [8.139, 9.422, 24.89], [5.373, 4.182, 23.122], [1.596, 7.687, 24.516], [0.124, 0.684, 23.128], [2.552, 0.684, 20.786], [2.844, 7.693, 22.929], [3.961, 2.36, 21.272], [9.224, 9.433, 21.319], [8.094, 0.674, 22.932], [5.373, 7.685, 23.124], [9.237, 2.418, 21.159], [5.212, 2.351, 19.66], [0.122, 7.687, 23.129], [4.258, 2.433, 23.411], [6.845, 7.678, 24.515], [1.219, 1.995, 15.717], [4.066, 4.182, 19.423], [1.594, 0.687, 24.519], [8.143, 5.921, 24.885], [9.51, 2.431, 23.413], [6.696, 2.469, 21.086], [5.697, 2.43, 24.939], [2.89, 9.438, 24.889], [3.936, 0.656, 19.213], [1.464, 2.405, 20.975], [7.884, 4.162, 20.778], [0.03, 9.432, 19.742], [0.004, 2.474, 19.411], [6.445, 0.729, 19.313], [9.436, 5.149, 14.068], [7.849, 0.677, 20.83], [2.845, 4.185, 22.926], [2.895, 5.937, 24.88], [2.892, 2.44, 24.888], [9.512, 5.931, 23.413], [7.659, 8.044, 16.624], [1.223, 7.783, 19.336], [7.341, 4.077, 13.884], [9.508, 9.434, 23.416], [6.843, 0.677, 24.516], [4.073, 7.704, 19.323], [5.701, 5.931, 24.936], [4.262, 5.934, 23.407], [9.215, 5.929, 21.27], [0.124, 4.182, 23.128], [4.004, 5.981, 21.231], [1.447, 9.472, 21.181], [1.599, 4.184, 24.514], [4.257, 9.434, 23.414], [5.696, 9.43, 24.942], [2.844, 0.691, 22.932], [1.152, 0.613, 19.195], [5.415, 2.728, 17.433], [10.068, 8.788, 14.786], [6.592, 7.652, 18.829], [1.205, 4.176, 19.269], [7.64, 0.92, 17.038], [1.494, 5.944, 21.059], [6.585, 3.926, 19.026], [1.097, 6.355, 16.742], [9.114, 0.527, 19.282], [2.299, 8.841, 15.321], [0.075, 5.974, 17.498], [9.91, 0.439, 15.973], [1.202, 4.037, 14.014], [5.811, 3.97, 17.807], [0.914, 6.598, 15.352], [0.089, 1.589, 16.351], [6.722, 8.322, 17.533], [0.936, 6.005, 11.12], [6.344, 8.931, 11.965], [10.03, 2.358, 17.393], [4.914, 4.642, 13.563], [5.802, 9.371, 17.462], [8.562, 4.35, 13.407], [4.741, 1.564, 13.239], [3.293, 0.608, 16.196], [8.251, 5.433, 16.406]]}, "structure_after_r2SCAN": {"cell_angstrom": [10.5, 10.5, 30.0], "elements": "O O Si O O Si O O O O Si Si O Si O O Si Si Si O Si O O O Si Si O O O O Si Si O O O O Si O O O O O Si O Si Si O Si O O O O Si O O O O O O O O Si O Si Si Si O O Si O O O O O Hf O O O O O O Hf Hf Hf Hf O Hf Hf O O O O O O O Hf O Hf O O O O O O Hf O Hf Hf O O Hf O Hf O O O O O Hf Hf Hf O O Hf O O O Hf O O O Hf Hf O O Hf O O O O Hf Hf O O O O Ba O O Ba O O B O O O O Ba B O B B O O O Ba O B B Ba Ba", "tags": "100111001101111001110010100101000110100000010100001100010110011111110101211221212111122111112222212112211222112221221111111122221112212212112222111111111111111111111111111", "positions_angstrom": [[8.847, 3.576, 9.441], [4.109, 6.675, 7.184], [1.584, 4.051, 7.707], [8.776, 7.344, 11.477], [6.065, 4.227, 10.868], [2.29, 4.985, 10.69], [2.352, 7.379, 5.431], [8.678, 5.124, 7.324], [2.522, 1.381, 9.728], [10.338, 1.867, 10.746], [1.629, 8.667, 6.151], [5.433, 5.519, 10.129], [0.57, 8.286, 12.096], [1.069, 8.809, 9.214], [3.744, 8.847, 12.153], [1.655, 8.47, 7.778], [7.398, 9.168, 8.24], [2.093, 9.091, 11.962], [7.363, 7.974, 10.896], [1.874, 7.401, 16.033], [3.836, 0.393, 6.009], [2.869, 3.189, 7.239], [2.836, 6.396, 13.64], [0.127, 3.354, 7.543], [2.006, 7.538, 14.341], [7.943, 5.652, 5.96], [7.91, 9.407, 5.14], [10.421, 7.709, 9.537], [6.96, 10.434, 7.32], [2.232, 8.679, 10.314], [5.672, 6.67, 7.604], [6.789, 10.482, 5.699], [5.194, 10.15, 5.459], [7.433, 1.912, 10.754], [1.594, 0.178, 11.83], [5.534, 3.272, 6.365], [10.41, 7.208, 11.072], [0.074, 8.82, 5.663], [6.182, 8.06, 8.3], [6.534, 6.389, 6.272], [7.602, 4.289, 5.088], [2.514, 9.981, 5.757], [3.943, 3.288, 6.01], [4.754, 10.378, 10.261], [9.007, 8.393, 5.866], [5.04, 9.691, 11.752], [3.984, 0.674, 7.614], [2.973, 6.073, 6.178], [8.116, 2.613, 6.991], [3.692, 1.853, 5.255], [0.468, 10.315, 9.361], [1.798, 4.358, 9.282], [9.042, 3.619, 7.839], [3.614, 4.779, 5.356], [7.008, 1.477, 5.055], [5.017, 2.321, 12.01], [8.846, 6.849, 5.313], [2.509, 3.984, 11.885], [3.824, 5.684, 10.38], [8.65, 8.45, 7.464], [5.913, 5.393, 8.572], [4.038, 0.993, 9.232], [8.908, 3.47, 12.205], [8.906, 2.684, 10.798], [1.118, 0.876, 10.43], [5.947, 2.61, 10.73], [6.322, 6.761, 10.68], [5.078, 2.243, 9.41], [7.038, 2.917, 5.825], [7.783, 9.146, 9.806], [1.665, 5.462, 6.929], [5.285, 0.234, 12.982], [-0.102, 6.472, 24.0], [4.224, 1.973, 14.2], [2.022, 4.688, 19.868], [7.538, 8.213, 21.991], [4.818, 1.217, 22.186], [8.645, 4.822, 18.342], [7.582, 2.961, 23.946], [3.446, 10.002, 20.293], [-0.107, 2.972, 24.005], [4.727, 10.014, 18.582], [2.109, 8.253, 19.887], [-0.438, 6.499, 18.71], [4.623, 6.522, 18.539], [-0.109, 9.974, 24.006], [6.29, 4.712, 23.573], [7.36, 8.169, 19.842], [8.732, 8.256, 18.421], [6.188, 9.863, 19.946], [4.91, 5.793, 16.391], [6.148, 6.461, 19.887], [7.538, 4.71, 21.988], [7.582, 9.958, 23.952], [4.817, 4.717, 22.183], [1.04, 8.223, 23.577], [-0.432, 1.22, 22.189], [2.013, 1.209, 19.848], [2.288, 8.228, 21.99], [3.41, 2.883, 20.315], [8.674, 9.956, 20.377], [7.538, 1.209, 21.993], [4.817, 8.22, 22.185], [8.678, 2.982, 20.229], [4.672, 2.877, 18.698], [-0.434, 8.222, 22.19], [3.702, 2.968, 22.472], [6.289, 8.213, 23.576], [0.75, 2.204, 15.071], [3.518, 4.722, 18.506], [1.038, 1.222, 23.58], [7.587, 6.457, 23.946], [8.953, 2.967, 22.475], [6.143, 3.025, 20.108], [5.141, 2.966, 24.0], [2.334, 9.974, 23.951], [3.42, 1.168, 18.278], [0.902, 2.915, 20.023], [7.332, 4.71, 19.855], [-0.511, 9.973, 18.806], [-0.561, 2.978, 18.478], [5.928, 1.275, 18.329], [8.736, 5.271, 13.7], [7.312, 1.223, 19.879], [2.289, 4.72, 21.987], [2.339, 6.472, 23.941], [2.336, 2.975, 23.949], [8.955, 6.466, 22.474], [7.104, 8.413, 15.708], [0.711, 8.318, 18.411], [7.1, 3.525, 13.908], [8.951, 9.969, 22.478], [6.287, 1.212, 23.578], [3.548, 8.259, 18.388], [5.145, 6.466, 23.997], [3.706, 6.469, 22.469], [8.682, 6.462, 20.337], [-0.433, 4.717, 22.189], [3.468, 6.535, 20.295], [0.895, 10.016, 20.246], [1.043, 4.72, 23.575], [3.701, 9.97, 22.476], [5.14, 9.965, 24.004], [2.288, 1.226, 21.994], [0.662, 1.122, 18.214], [4.812, 3.317, 16.534], [9.047, 9.086, 14.02], [6.083, 8.082, 17.91], [0.652, 4.717, 18.345], [6.889, 1.513, 15.791], [0.972, 6.48, 20.152], [6.006, 4.592, 18.07], [0.555, 7.008, 15.826], [8.635, 1.099, 18.412], [2.049, 9.097, 13.86], [-0.406, 6.588, 16.621], [9.336, 0.752, 15.26], [0.686, 4.327, 13.625], [5.171, 4.57, 16.892], [0.337, 7.092, 14.428], [-0.473, 1.902, 15.587], [6.19, 8.746, 16.617], [0.889, 5.893, 11.149], [6.485, 8.89, 11.923], [9.423, 2.83, 16.468], [4.556, 4.536, 13.643], [5.282, 9.8, 16.544], [8.154, 4.113, 13.294], [4.79, 1.51, 13.102], [2.576, 0.621, 15.637], [7.741, 5.721, 15.979]]}, "run_times": ["melt and quench of 2 cells with the learned potential PET-MAD, 64 runs (171 atoms): 2,115 to 7,243 s each on 4 vCPUs (AMD EPYC, Intel Xeon).", "r²SCAN relaxation, 126 runs (171 atoms): 145 to 894 s each on 16 vCPUs (AMD EPYC, Intel Xeon).", "HSE06 single point, 4 runs (171 atoms): 556 to 896 s each on 16 vCPUs (AMD EPYC, Intel Xeon)."]}